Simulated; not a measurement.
{"material": "amorphous Sc₂O₃", "defect": "interstitial Na", "method": "These results are calculated by density functional theory, in the hybrid HSE06 unless a key names another functional. The film is modelled by 6 periodic cells, with no surface, which were chosen from 11 for a low energy and a wide gap. First the learned potential PET-MAD-S 1.6 quenched them from the melt at about 300 K/ps, with springs to keep hot anions from pairing. r²SCAN then aged each by keeping whichever of over 100 local disturbances lowered it, and r²SCAN+rVV10 relaxed it to zero stress. Plain r²SCAN then relaxed its atoms once more. Each site is a random hollow of a cell. The film only relaxes about the defect, and isn't melted or annealed with it, so an impurity that was there during growth may be bonded otherwise. The search can move the defect by a bond or more, and to another place at each charge. Our plane-wave PAW DFT code relaxed each charge at fixed volume and spin, first in r²SCAN (500 eV) from distorted starts and from the neighbouring charges' structures, and then in HSE06 (450 eV) from the best of those, at Γ. Spin–orbit coupling and zero-point motion are left out. Charged cells have Kumagai and Oba's correction, and vertical levels that of Gake et al., both in our own code, with the film's dielectric constants from perturbation theory in r²SCAN, at Γ in one to three of its cells.", "known_error": "In our tests, mostly on vacancies, H and main-group guests in oxides and nitrides, a site's thermodynamic level in HSE06 moved by 0.05 eV in VASP at the same structures (root mean square), by 0.2 in a cell four times as large, and by 0.2 with 60% more starts, which moved a mean of six sites by 0.1. Most hardly moved, and a few by 1 eV or more. Those starts moved HSE06's vertical levels by 0.4 eV, and formation energies in both HSE06 and r²SCAN by 0.2, apart from two sites in Si₃N₄. Where we compared them, HSE06's gaps of such cells lay from about 1.5 eV under measured ones (SiO₂ and AlN) to about 1 over (Nb₂O₅), so whether a level near an edge is in a real film's gap isn't settled.", "check_against_measurements": "In HSE06, eleven vertical levels in amorphous oxides were 0.9 eV from measured absorption, photoemission and detrapping energies (root mean square), which misses our bar of 0.6, though an absorption also has the attraction that these leave out. The error in a change was 1.2 eV, against 2.1 for predicting none. HSE06's thermodynamic levels in two silicate glasses failed against redox potentials in melts: under 80% of pairs were in order, and changes were worse than predicting none. A melt compensates each charge and these cells don't, and the errors follow the defect's charge, by about 1 eV for each unit.", "definitions": "A level is the Fermi level at which two relaxed charges are equal in energy, whatever barrier lies between them. A vertical level keeps the atoms of its first charge, and has no attraction between electron and hole. Each method's edges are its own highest filled and lowest empty levels of the same cell with nothing added. They can be tail states, and they and the film's own traps can lie on the miscoordinated atoms that a fast quench leaves. U is the level at which a charge gains an electron less that at which it loses one. It is given only at sites where every carrier is on or beside the defect, and the spin on the Na changes in both steps with no bond between anions made or broken, so its mean needn't be the difference of the mean levels. A carrier counts as spread if under about half of it lies in a sphere of 15 atoms' volume. So small a cell can't hold a shallow, hydrogen-like state. A state with no unpaired electron is spin-restricted. Each method has its own state of each charge, which is the lowest that it found, except that one with a spread carrier has to be 0.7 eV lower to count, and one with a carrier trapped elsewhere 0.5 eV. Charges that weren't tried can be lower, as the film itself can trap further carriers. A bond is any contact within 0.45 Å of the covalent radii's sum that no third atom bridges at over 80°. Formation energies have the Fermi level at the method's own valence edge, and exchange atoms with bcc Na. They leave out what the glass itself gained, where undoing the defect shows a gain. If the Na held all the change, its formal valence would be the charge. An atom's spin or share is that in its Voronoi cell.", "charges_tried": ["+1", "0"], "site": "6 of 6", "place_angstrom": [6.74, 2.81, 6.74], "the_host_cells_atoms_by_number_of_bonds_in_r2scan": {"O": {"3": 11, "4": 47, "5": 5}, "Sc": {"5": 11, "6": 26, "7": 5}}, "structure_before_relaxing_made_from_the_r2scan_host": {"lattice_angstrom": [[10.749, 0.004, 0.119], [0.006, 10.828, -0.389], [0.119, -0.389, 11.073]], "positions_angstrom": {"O1": [7.87, 3.09, 1.65], "O2": [8.05, 6.37, 4.39], "O3": [10.41, 5.9, 5.78], "O4": [9.61, 8.1, 2.52], "O5": [0.47, 0.42, 10.65], "O6": [5.82, 0.09, 9.94], "O7": [10.68, 8.54, 6.09], "O8": [8.49, 8.98, 4.66], "O9": [9.65, 0.44, 4.93], "O10": [7.33, 9.63, 2.13], "O11": [8.49, 6.71, 7.61], "O12": [3.04, 10.02, 10.82], "O13": [5.06, 10.69, 5.31], "O14": [1.41, 7.15, 3.74], "O15": [2.46, 1.36, 5.03], "O16": [10.0, 0.78, 2.23], "O17": [8.26, 1.19, 7.16], "O18": [8.86, 2.32, 9.85], "O19": [8.72, 3.81, 4.57], "O20": [0.76, 10.02, 3.03], "O21": [8.19, 4.95, 10.36], "O22": [0.47, 8.38, 8.57], "O23": [3.87, 9.91, 2.3], "O24": [2.87, 8.77, 5.28], "O25": [8.31, 9.67, 8.05], "O26": [4.74, 6.94, 1.35], "O27": [3.66, 5.22, 3.93], "O28": [5.63, 8.47, 4.0], "O29": [10.45, 9.1, -0.01], "O30": [10.24, 5.45, 3.1], "O31": [7.9, 7.93, 10.43], "O32": [3.59, 4.81, 8.78], "O33": [10.65, 6.36, 0.24], "O34": [5.71, 0.81, 1.76], "O35": [0.77, 2.86, 8.81], "O36": [5.37, 4.53, 0.22], "O37": [4.52, 6.53, 6.08], "O38": [5.31, 8.5, 7.76], "O39": [2.96, -0.4, 8.24], "O40": [6.33, 2.83, 9.13], "O41": [6.06, 6.21, 9.04], "O42": [3.1, 2.01, 10.81], "O43": [4.62, 3.0, 5.43], "O44": [2.4, 5.02, 1.35], "O45": [8.42, 0.02, 10.83], "O46": [0.68, 5.55, 8.78], "O47": [0.11, 0.12, 7.93], "O48": [1.96, 4.44, 5.77], "O49": [3.23, 2.32, 8.07], "O50": [1.15, 3.18, 3.33], "O51": [1.83, 8.14, 1.21], "O52": [6.68, 4.62, 6.57], "O53": [9.13, 4.09, 7.77], "O54": [2.13, 7.05, 7.15], "O55": [10.56, 2.51, 5.88], "O56": [5.52, 8.52, 10.67], "O57": [10.68, 3.56, 0.59], "O58": [6.91, 1.3, 4.12], "O59": [7.58, 6.55, 1.63], "O60": [3.23, 7.63, 9.7], "O61": [6.18, 4.54, 3.26], "O62": [4.07, 2.88, 2.43], "O63": [1.91, 1.2, 2.07], "Sc64": [10.06, 7.41, 4.41], "Sc65": [0.09, 4.18, 4.66], "Sc66": [9.51, 1.89, 0.65], "Sc67": [7.46, 0.83, 9.07], "Sc68": [2.32, 8.95, 3.33], "Sc69": [8.28, 4.92, 2.87], "Sc70": [6.18, 2.53, 2.78], "Sc71": [9.14, 7.6, 0.65], "Sc72": [4.33, 9.62, 9.21], "Sc73": [4.37, 3.19, 9.66], "Sc74": [5.67, 10.42, 3.31], "Sc75": [9.24, 10.09, 2.96], "Sc76": [8.39, 1.95, 5.29], "Sc77": [3.9, 1.34, 6.37], "Sc78": [4.17, 6.64, 8.16], "Sc79": [3.02, 3.25, 4.24], "Sc80": [0.97, 10.42, 0.84], "Sc81": [5.35, 4.88, 5.12], "Sc82": [6.25, 6.8, 0.02], "Sc83": [10.0, 2.2, 7.77], "Sc84": [7.33, 7.86, 3.26], "Sc85": [7.17, 3.7, -0.13], "Sc86": [10.22, 4.27, 10.02], "Sc87": [0.98, 6.3, 1.9], "Sc88": [4.82, 8.74, 5.77], "Sc89": [7.22, 7.95, 8.52], "Sc90": [1.62, 9.13, 6.96], "Sc91": [6.76, 10.26, 0.19], "Sc92": [7.28, 4.61, 8.44], "Sc93": [1.68, 3.15, 1.28], "Sc94": [10.01, 9.87, 9.41], "Sc95": [1.87, 1.11, 9.23], "Sc96": [1.27, 7.26, 10.09], "Sc97": [8.44, 5.31, 6.04], "Sc98": [4.36, 5.07, 1.99], "Sc99": [3.74, 8.54, 0.66], "Sc100": [0.73, 1.2, 3.98], "Sc101": [2.01, 4.13, 7.79], "Sc102": [3.73, 1.02, 1.32], "Sc103": [9.27, 10.05, 6.22], "Sc104": [10.61, 6.81, 7.54], "Sc105": [2.6, 6.42, 5.29], "Na106": [6.74, 2.81, 6.74]}}, "gap_in_hse06_ev": 5.51, "gap_in_r2scan_ev": 4.24, "levels": [{"charges": "+1/0", "above_valence_edge_in_hse06_ev": 4.8, "below_conduction_edge_in_hse06_ev": 0.71, "above_valence_edge_in_r2scan_ev": 3.93, "notes_on_hse06": ["Here a carrier lies mainly on the film's atoms beyond the defect's first neighbours at charge 0, in a trap that the film has anyway or that the defect made."]}], "states_in_hse06": [{"charge": "+1", "unpaired_electrons": 0, "lowest_of_the_charges_tried_at_fermi_levels": "below 4.80 eV", "formation_energy_in_r2scan_ev": -3.71, "correction_included_in_hse06_ev": 0.19, "bonds_of_the_added_Na": "O at 2.21, O at 2.42, O at 2.49, O at 2.51, O at 2.53 Å", "other_minima": [{"uncorrected_energy_over_this_in_hse06_ev": 0.17, "unpaired_electrons": 0}], "unpaired_electrons_tried_in_either_method": [0], "starts": {"HSE06": 2, "r²SCAN": 8}, "largest_force_ev_per_angstrom": 0.012, "relaxed_positions_of_atoms_that_moved_over_0.15_angstrom": {"O2": [7.58, 6.2, 4.42], "O9": [9.8, 0.35, 4.96], "O13": [5.1, 10.81, 5.51], "O14": [1.53, 7.25, 3.81], "O24": [2.88, 9.31, 5.42], "O32": [3.61, 4.74, 8.63], "O36": [5.29, 4.48, 0.07], "O43": [5.05, 3.12, 4.79], "O49": [3.19, 2.2, 7.89], "O61": [6.16, 4.62, 2.91], "O62": [3.97, 2.93, 2.3], "Sc64": [10.21, 7.46, 4.43], "Sc68": [2.39, 9.08, 3.43], "Sc70": [6.04, 2.6, 2.98], "Sc76": [8.57, 1.9, 5.18], "Sc77": [3.35, 0.61, 6.49], "Sc81": [5.57, 5.13, 4.84], "Sc90": [1.57, 9.02, 7.08], "Sc100": [0.78, 1.22, 3.83], "Sc105": [2.65, 6.29, 5.26], "Na106": [5.95, 2.24, 6.6]}}, {"charge": "0", "unpaired_electrons": 1, "carriers": "some trapped elsewhere in the film", "lowest_of_the_charges_tried_at_fermi_levels": "above 4.80 eV", "formation_energy_in_r2scan_ev": 0.23, "bonds_of_the_added_Na": "O at 2.20, O at 2.44, O at 2.46, O at 2.51, O at 2.52 Å", "atoms_with_most_spin": [{"atom": "Sc67", "spin": 0.35, "from_the_added_atom_angstrom": 3.3, "bonds": "O at 2.05, O at 2.20, O at 2.20, O at 2.22, O at 2.30, O at 2.40 Å"}, {"atom": "Sc85", "spin": 0.35, "from_the_added_atom_angstrom": 4.6, "bonds": "O at 2.01, O at 2.02, O at 2.04, O at 2.23, O at 2.26 Å"}], "other_minima": [{"uncorrected_energy_over_this_in_hse06_ev": 0.18, "unpaired_electrons": 1}], "unpaired_electrons_tried_in_either_method": [1], "starts": {"HSE06": 3, "r²SCAN": 23}, "largest_force_ev_per_angstrom": 0.033, "relaxed_positions_of_atoms_that_moved_over_0.15_angstrom": {"O2": [7.6, 6.2, 4.41], "O6": [5.69, 0.13, 10.09], "O9": [9.81, 0.34, 4.96], "O13": [5.09, 10.81, 5.5], "O14": [1.52, 7.24, 3.81], "O15": [2.5, 1.35, 4.89], "O23": [3.92, 9.74, 2.4], "O24": [2.87, 9.31, 5.43], "O28": [5.73, 8.56, 4.11], "O32": [3.6, 4.73, 8.62], "O34": [5.63, 0.81, 1.93], "O36": [5.25, 4.42, 0.05], "O40": [6.3, 2.83, 8.91], "O43": [5.05, 3.12, 4.78], "O49": [3.18, 2.2, 7.87], "O61": [6.16, 4.61, 2.91], "O62": [3.98, 2.93, 2.29], "Sc67": [7.37, 0.91, 9.19], "Sc68": [2.37, 9.07, 3.45], "Sc70": [6.05, 2.59, 2.99], "Sc76": [8.59, 1.9, 5.19], "Sc77": [3.34, 0.61, 6.49], "Sc81": [5.57, 5.14, 4.83], "Sc90": [1.56, 9.02, 7.09], "Sc98": [4.33, 5.03, 1.83], "Sc100": [0.78, 1.23, 3.83], "Sc102": [3.77, 1.12, 1.17], "Sc105": [2.64, 6.28, 5.26], "Na106": [5.97, 2.23, 6.57]}}]}